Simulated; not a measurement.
{"formula": "La2Rh5GaB2", "space_group": "P4/mbm", "property": "Bader charges", "method": {"name": "r²SCAN, with Bader's analysis of the density", "program": "our DFT code", "known_error": "In our tests on over 100 crystals, our DFT code's and VASP's mean charges of an element differed by 0.01 e in the median, and by about 0.3 e at most, in perchlorates, where our DFT code's match a calculation with all the electrons."}, "notes": ["Sites are numbered by element in the order of the structure's list, and are given only where an element's atoms differ by 0.05 e or more.", "A Bader charge is not an oxidation state: in a salt it's usually smaller, and in an alloy it also counts how the atoms share the space.", "Our own script averages the atoms' charges, and gives any maximum of the density on a bond between two like atoms of a non-metal or metalloid to those atoms.", "Electrons between the atoms, as in an electride, count as an atom's unless the density has a maximum there."], "values": {"mean_charges_e": {"La": 1.42, "Rh": -0.52, "Ga": 0.18, "B": -0.2}, "charges_of_unlike_sites_e": {"Rh1": -0.39, "Rh2": -0.56}, "mean_basin_volumes_Å3": {"La": 17.5, "Rh": 17.0, "Ga": 15.5, "B": 8.2}}, "structure": {"cell": {"a": 9.701, "c": 3.233}, "sites": [["La", "4g", 0.1776, 0.6776, 0], ["Rh", "2c", 0, 0.5, 0.5], ["Rh", "8j", 0.0693, 0.2246, 0.5], ["Ga", "2a", 0, 0, 0], ["B", "4g", 0.3799, 0.8799, 0]], "relaxed_in": "r²SCAN", "starting_structure": "a calculated one from the Alexandria database"}, "ground_state": {"method": "r²SCAN", "program": "our DFT code", "energy_above_hull_meV_per_atom": 101, "magnetic_order": "none"}, "run_times": {"this_property": ["Our DFT code, r²SCAN single point with Bader charges (20 atoms, 288 k-points): 42 s on 16 vCPUs (Intel Xeon)."]}}